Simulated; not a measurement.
{"formula": "ZrNbZn4", "space_group": "F-43m", "property": "plasma frequency and Fermi velocity", "method": {"name": "r²SCAN", "program": "The DFT code and BoltzTraP2 26.3.1", "known_error": "In our tests on 28 metals, its plasma frequencies missed the measured ones by 13% in the median and were mostly too high, most of all in the magnets Fe and FeSn, at 1.7 and 2.6 times the measured."}, "notes": ["BoltzTraP2 interpolated the bands from 290 irreducible k-points. The sums over the Fermi surface are at 300 K, without spin–orbit coupling, averaged over magnetic domains. The plasma frequency is Drude's, unscreened. All electrons are taken to have one mean free path λ, which isn't calculated. Correlations that make electrons heavier are left out.", "These are the figures of the magnetic order that is given, and can change much with that order.", "The remaining notes are on the crystal's structure and ground state.", "r²SCAN can give a metal moments that are too large, or that the real one lacks, and can choose the wrong order."], "caution": "The crystal's structure or ground state is in some doubt; see the notes after the results.", "structure": {"cell": {"a": 7.216}, "sites": [["Zr", "4a", 0, 0, 0], ["Nb", "4c", 0.25, 0.25, 0.25], ["Zn", "16e", 0.6245, 0.6245, 0.6245]], "relaxed_in": "r²SCAN", "starting_structure": "a calculated one from the Alexandria database"}, "values": {"plasma_frequency_eV": 2.52, "rms_fermi_velocity_1e5_m_per_s": 2.72, "resistivity_times_mean_free_path_1e-16_ohm_m2": 23.2}, "ground_state": {"method": "r²SCAN", "program": "dft", "energy_above_hull_meV_per_atom": 23, "magnetic_order": "antiferromagnetic"}, "notes_on_the_results": {"notes": ["On their own k-mesh, these sums have 0.52 states per eV and atom at the Fermi level.", "The remaining notes are on the crystal's structure and ground state.", "In its magnetic order, a distortion strains the crystal by up to 0.9% and shifts atoms by up to 0.03 Å, which is averaged out in the structure that is given."]}, "run_times": {"this_property": ["r²SCAN single point with band energies, 5 runs (12 atoms, 500 k-points, spin-polarised): from 24 s (bands at 132 k-points) to 53 s (bands at 320 k-points) on 16 vCPUs (AMD EPYC), summing to 3.2 min.", "BoltzTraP2, band interpolation and Boltzmann transport, 3 runs (12 atoms, 12 bands): from 5 s (58 irreducible k-points) to 6 s (290 irreducible k-points) on 4 vCPUs (AMD EPYC), summing to 16 s.", "Together these used 52 vCPU-minutes."]}}